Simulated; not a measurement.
{"formula": "NaP", "space_group": "P2_12_12_1", "property": "Bader charges", "method": {"name": "r²SCAN, with Bader's analysis of the density", "program": "our DFT code", "known_error": "In our tests on over 100 crystals, our DFT code's and VASP's mean charges of an element differed by 0.01 e in the median, and by about 0.3 e at most, in perchlorates, where our DFT code's match a calculation with all the electrons."}, "notes": ["Sites are numbered by element in the order of the structure's list, and are given only where an element's atoms differ by 0.05 e or more.", "A Bader charge is not an oxidation state: in a salt it's usually smaller, and in an alloy it also counts how the atoms share the space.", "Our own script averages the atoms' charges, and gives any maximum of the density on a bond between two like atoms of a non-metal or metalloid to those atoms.", "The remaining notes are on the crystal's structure and ground state.", "The gap in r²SCAN is typically 20 to 30% too narrow, by our tests."], "structure": {"cell": {"a": 5.605, "b": 6.02, "c": 10.084}, "sites": [["Na", "4a", 0.1149, 0.1125, 0.4185], ["Na", "4a", 0.1557, 0.3349, 0.7843], ["P", "4a", 0.1121, 0.5566, 0.5338], ["P", "4a", 0.1543, 0.1798, 0.1166]], "relaxed_in": "r²SCAN", "starting_structure": "a measured one from the Crystallography Open Database"}, "values": {"mean_charges_e": {"Na": 0.83, "P": -0.83}, "charges_of_unlike_sites_e": {"P1": -0.87, "P2": -0.79}, "mean_basin_volumes_Å3": {"Na": 10.0, "P": 32.5}}, "ground_state": {"method": "r²SCAN", "program": "our DFT code", "energy_above_hull_meV_per_atom": 0, "magnetic_order": "none"}, "run_times": {"this_property": ["Our DFT code, r²SCAN single point with Bader charges (16 atoms, 120 k-points): 29 s on 4 vCPUs (AMD EPYC)."]}}